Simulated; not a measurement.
{"formula": "Nd2Ni12P7", "space_group": "P-6", "property": "electric field gradients and quadrupole couplings", "method": {"name": "r²SCAN", "program": "our DFT code", "known_error": "In our tests on 74 crystals, 83 quadrupole couplings of various elements lay typically 10% from the measured ones, and within 25% four times in five, though small ones can be far off."}, "notes": ["The gradients are for atoms at rest. Vzz is the tensor's principal value of largest size. A coupling is the size of eQVzz/h, for the isotope's tabulated quadrupole moment Q (Stone, IAEA, INDC(NDS)-0833, 2021). A site's number counts its element's sites in the structure's order.", "The gradient at Ni1, Ni2, Ni3 and Ni4 is less sure than the known error says. In our repeats of gradients over 0.3 × 10²¹ V/m² that passed our other checks, our DFT code's and VASP's sizes differed by over a quarter at 17 of 48 sites of Ni and 12 of 44 of Ir, against 4% of all others.", "In our tests on five metals of lanthanides with 4f in the core, each relaxed in both codes, our DFT code's and VASP's gradients at atoms other than the lanthanide and Pt differed by up to a quarter, and small ones and their asymmetries by more.", "Any hyperfine field from the 4f moments of Nd is left out.", "The remaining notes are on the crystal's structure and ground state.", "Nd is calculated as trivalent, with its 4f electrons held in the core, so their moment and levels are left out. Its PAW file is pslibrary's, regenerated with an added f projector that was set by agreement with VASP."], "caution": "Some of these results are doubtful; see the notes after them.", "structure": {"cell": {"a": 9.035, "c": 3.732}, "sites": [["Nd", "1a", 0, 0, 0], ["Nd", "1d", "1/3", "2/3", 0.5], ["Ni", "3j", 0.097, 0.3933, 0], ["Ni", "3j", 0.3952, 0.2104, 0], ["Ni", "3k", 0.0453, 0.7601, 0.5], ["Ni", "3k", 0.5508, 0.1251, 0.5], ["P", "1e", "2/3", "1/3", 0], ["P", "3j", 0.0702, 0.6317, 0], ["P", "3k", 0.2689, 0.0371, 0.5]], "relaxed_in": "r²SCAN", "starting_structure": "a calculated one from the Materials Project"}, "values": {"sites": {"Nd1": {"Vzz_1e21_V_per_m2": null}, "Nd2": {"Vzz_1e21_V_per_m2": null}, "Ni1": {"Vzz_1e21_V_per_m2": 2.61, "asymmetry": 0.15, "Vzz_axis": "at right angles to c", "isotope": "61Ni", "quadrupole_coupling_size_MHz": 10.2, "highest_NQR_line_MHz": 5.12}, "Ni2": {"Vzz_1e21_V_per_m2": 1.63, "asymmetry": 0.51, "Vzz_axis": "at right angles to c", "isotope": "61Ni", "quadrupole_coupling_size_MHz": 6.39, "highest_NQR_line_MHz": 3.33}, "Ni3": {"Vzz_1e21_V_per_m2": 2.08, "asymmetry": 0.48, "Vzz_axis": "at right angles to c (towards a neighbouring P)", "isotope": "61Ni", "quadrupole_coupling_size_MHz": 8.16, "highest_NQR_line_MHz": 4.23}, "Ni4": {"Vzz_1e21_V_per_m2": 1.0, "asymmetry": 0.73, "Vzz_axis": "along c", "isotope": "61Ni", "quadrupole_coupling_size_MHz": 3.9, "highest_NQR_line_MHz": 2.12}, "P1": {"Vzz_1e21_V_per_m2": 3.98, "asymmetry": 0.0}, "P2": {"Vzz_1e21_V_per_m2": -2.54, "asymmetry": 0.93}, "P3": {"Vzz_1e21_V_per_m2": 2.19, "asymmetry": 0.23}}}, "ground_state": {"method": "r²SCAN", "program": "our DFT code", "energy_above_hull_meV_per_atom": 24, "magnetic_order_without_4f_moments": "none"}, "notes_on_the_results": {"notes": ["In 10²¹ V/m², Vzz comes out as −0.72 (asymmetry 0.00) at Nd1 and −2.35 (asymmetry 0.00) at Nd2. That isn't given as a value, since the 4f electrons are frozen as a round shell, which leaves out their own gradient.", "By Löwdin's projections, Ni1's d orbitals hold 8.90 electrons, and dxy + dx²−y² − (dxz + dyz)/2 − dz² is +0.09, with z along the axis of Vzz; Ni2's d orbitals hold 8.89 electrons, and dxy + dx²−y² − (dxz + dyz)/2 − dz² is +0.06, with z along the axis of Vzz; Ni3's d orbitals hold 8.89 electrons, and dxy + dx²−y² − (dxz + dyz)/2 − dz² is +0.05, with z along the axis of Vzz. These counts move charge from anions to cations, so they compare only between sites with like neighbours, and to about 0.03 electron. A positive imbalance makes Vzz more positive, but uneven p orbitals, which aren't counted, often outweigh it.", "At P1, P2 and P3, a coarser mesh of k-points may change the gradient by up to a quarter, or by 0.04 × 10²¹ V/m² where it is small.", "Where the asymmetry is near 1, Vzz's sign and axis say little."]}, "run_times": {"this_property": ["Our DFT code, r²SCAN single point with electric field gradients, 2 runs (21 atoms): 51 s (468 k-points) and 59 s (833 k-points) on 16 vCPUs (AMD EPYC).", "Our DFT code, r²SCAN single point (21 atoms, 468 k-points): 49 s on 16 vCPUs (AMD EPYC).", "Together these used 42 vCPU-minutes."]}}